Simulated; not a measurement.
{"step": "cyclo[C(CH3)(SiH2)CHCHCHCH]* → (MeCp)* + SiH2*", "abbreviations": {"MeCp": "methylcyclopentadienyl, C6H7"}, "face": "ScSi(010)", "about": "Part of a network of reactions for the thermal atomic layer deposition of ScSi on itself. The slab was cut from the crystal at rev-vdW-DF2's lattice (a = 3.975, b = 9.870, c = 3.658 Å), and is 7.6 Å thick, with its lowest 50% of atoms held and Sc and Si outermost. In rev-vdW-DF2 it had the lowest surface energy of 26 endings of 9 low-index faces that aren't polar, each in its smallest cell, at chemical potentials midway between those of the film's equilibria with its two neighbouring solids. In rev-vdW-DF2's tests of this slab with Cl, CO and an adatom, a finer k-mesh than the energies' moved an energy of adsorption by up to 0.01 eV (0.6%), a wider cell (where the site was the same) by 0.007 eV (0.3%), and more held layers by 0.02 eV (1.1%), where the percentages are of those energies' mean size. Its low work function can bring the program's warning of density in the vacuum, but 7.5 Å more vacuum moved the energies of HN(CH₃)₂, CH₃ and Br by at most 0.001 eV (0.1% of their binding).", "method": "Plane-wave PAW DFT in our DFT code. rev-vdW-DF2 made the structures and vibrations, from starts that learned potentials proposed, and r²SCAN+rVV10, optB88-vdW and RPBE are single points on those structures. optB88-vdW is close kin to rev-vdW-DF2, so their agreement shows little, and RPBE has no dispersion, so it binds large fragments too weakly. A star marks what is adsorbed. Each fragment is alone in its cell on a clean face, where a film that grows is crowded and rough. Energies are electronic, with no zero-point energy unless they say so. The slab is Sc32Si32, with its lowest 32 atoms held, in a cell of 1.16 nm² by 27.5 Å, with a dipole correction. Its k-mesh is 2×2 shifted for structures and 3×3 for energies, which are extrapolated from a Gaussian smearing of 0.2 eV. Each energy had a search for lower electronic states. rev-vdW-DF2's also tested for a magnet, and the other methods have spin only where it found one. Wavenumbers are with the slab held still, so by the reduced mass the stretch of a bond to one of its atoms is too low, by up to about half where that atom is much the lighter. Reactants and products are each at their lowest found, and apart, from runs that aren't among those timed here. Atoms count as bonded within 1.22 times the sum of their covalent radii plus 0.1 Å, and hollows of different stacking aren't told apart.", "search": "The learned potential PET-MAD began 18 scans and 40 guesses with the bonds half made, and refined the lowest, which it also tried at 24 other places. Another learned potential climbed from 32 copies of the lowest tops. DFT tried 4 of the lowest paths, and a lower one may exist. Moves between sites and conformers are taken to be faster than the step. One calculator jumped between all these structures, which is the likely cause of any warning on its trajectory's energy.", "known_errors": ["Against 15 barriers of small molecules on Ru, Rh, Ir and NiAl, derived from measurements (three are those of functionals that match molecular beams, one of them RPBE), the mean absolute error was 0.41 eV (46% of the mean size) in rev-vdW-DF2, 0.50 (55%) in r²SCAN+rVV10, 0.35 (39%) in optB88-vdW and 0.16 (18%) in RPBE. On average rev-vdW-DF2 put the 7 from the gas 0.56 eV (77%) too low, the 5 splittings on the surface 0.29 eV (31%) too low and the 3 recombinations 0.28 eV (22%) too high. In rev-vdW-DF2, 29 differences between them of over 0.2 eV (0.87 on average) were 58% off, and 86% had the right sign. So rev-vdW-DF2 missed our pass mark (0.2 eV and 25%, with differences under 50% off and 85% right in sign). RPBE met it. Trends between faces are barely tested. No measured case had a halogen, a precursor or a large ligand, or was on Mo or a silicide.", "A random 162 steps were searched again on PET-MAD alone, about three times as hard and from another seed. In rev-vdW-DF2 its top was over 0.1 eV lower (about 14% of a typical barrier) in 24, and that much higher in 11. Only 10 of the lower ones were converged saddles that lead to the products, and those were at most 0.5 eV lower.", "As a test of the program alone, VASP made r²SCAN+rVV10 single points on the same structures for 1099 steps of smaller fragments without spin. Its barriers differed from our DFT code's by a mean 0.004 eV (0.6% of their mean size), and by at most 0.03."], "outcome": "The top is a saddle that was converged on DFT's forces, with a negative curvature along its mode. DFT relaxations from its two sides gave the structures before and after it. Those could stop at 0.05 eV/Å, so either may be a shelf and no true minimum.", "top_above_the_reactants_eV": {"rev-vdW-DF2": 0.38, "r²SCAN+rVV10": 0.43, "optB88-vdW": 0.39, "RPBE": 0.28, "range": "0.15 eV, 41% of their mean size (0.05 eV without RPBE)"}, "reaction_energy_eV": {"rev-vdW-DF2": -1.25, "r²SCAN+rVV10": -1.33, "optB88-vdW": -1.18, "RPBE": -1.19, "range": "0.15 eV, 12% of their mean size (0.15 eV without RPBE)", "signs": "agree"}, "rates": {"about": "By transition-state theory, at kT/h over the highest in free energy of the top and the two sides, with no tunnelling, diffusion or count of equivalent paths. Where two fragments meet, a constant is per site, and is to be multiplied by both coverages. The adsorbate's atoms vibrate harmonically on a rigid slab, with imaginary modes and those under 50 cm⁻¹ raised to that, which understates the entropy of what is loosely bound.", "°C": [200, 300, 400], "forward": {"rev-vdW-DF2_zero_point_change_to_the_top_eV": -0.04, "rev-vdW-DF2_prefactor_over_the_top_at_300_°C_per_s": "1.4e+13", "log10_rate_constant_per_s": {"rev-vdW-DF2": [9.4, 10.1, 10.6], "r²SCAN+rVV10": [8.9, 9.6, 10.2], "optB88-vdW": [9.3, 10.0, 10.5], "RPBE": [10.5, 11.0, 11.4], "range": [1.6, 1.4, 1.2], "range_without_RPBE": [0.5, 0.5, 0.4]}}, "backward": {"rev-vdW-DF2_zero_point_change_to_the_top_eV": 0.05, "rev-vdW-DF2_prefactor_over_the_top_at_300_°C_per_s": "4.2e+13", "log10_rate_constant_per_s": {"rev-vdW-DF2": [-4.4, -1.2, 1.0], "r²SCAN+rVV10": [-5.8, -2.3, 0.1], "optB88-vdW": [-3.7, -0.6, 1.5], "RPBE": [-2.6, 0.2, 2.3], "range": [3.2, 2.5, 2.2], "range_without_RPBE": [2.1, 1.7, 1.4]}}}, "in_rev-vdW-DF2": {"apart": {"cyclo[C(CH3)(SiH2)CHCHCHCH]*": "Si to 2 Sc; H to 1 Sc; C to 1 Sc (×2)", "(MeCp)*": "C to 1 Sc (×6)", "SiH2*": "Si to 4 Sc and 1 Si; H to 2 Sc (×2)"}, "along_the_path": {"before": {"eV_against_the_top_on_the_structures_mesh": -0.2, "parting_C5–Si6_Å": 1.97, "bonded": "Si to 2 Sc; H to 1 Sc; C to 1 Sc (×2)"}, "top": {"eV_against_the_top_on_the_structures_mesh": 0.0, "parting_C5–Si6_Å": 2.48, "bonded": "Si to 2 Sc and 1 Si; H to 1 Sc; C to 1 Sc (×2)"}, "after": {"eV_against_the_top_on_the_structures_mesh": -1.17, "parting_C5–Si6_Å": 4.35, "bonded": "C to 1 Sc (×3); Si to 2 Sc and 1 Si; H to 1 Sc"}}, "at_the_top": {"bonds_to_the_slab_Å": {"Si6–Sc(s)": [2.66, 2.93], "Si6–Si(s)": [2.85], "H7–Sc(s)": [2.01], "C11–Sc(s)": [2.65], "C13–Sc(s)": [2.72]}, "own_bonds_Å": {"C1–C5": 1.52, "Si6–H7": 1.58, "Si6–H8": 1.52, "C5–C9": 1.45, "C9–C11": 1.39, "C11–C13": 1.45, "C5–C15": 1.44, "C13–C15": 1.4}, "bader_charge_e": -1.03, "bader_charges_e": {"C1": 0.04, "C5": -0.16, "Si6": 0.96, "C9": -0.08, "C11": -0.19, "C13": -0.18, "C15": -0.06}, "work_function_eV": {"clean": 2.93, "with_it": 3.35}, "d_band_centre_of_the_bonded_atoms_when_clean_eV": 1.38, "largest_move_of_a_slab_atom_Å": 0.14, "wavenumbers_cm-1": "183i 29 58 60 99 162 181 196 227 257 275 319 441 568 575 588 641 711 722 744 802 819 865 899 960 992 1014 1018 1036 1169 1203 1209 1295 1346 1362 1416 1422 1431 1455 1681 1971 2923 2977 2983 2990 3017 3100 3104", "structure_Å": "C1 0.00 0.00 4.77; H2 0.39 0.53 5.66; H3 -1.09 0.14 4.75; H4 0.20 -1.07 4.91; C5 0.67 0.54 3.52; Si6 -0.65 -0.90 1.99; H7 0.59 -1.87 1.94; H8 -1.27 -1.77 3.08; C9 0.44 1.90 3.08; H10 -0.47 2.46 3.26; C11 1.60 2.39 2.48; H12 1.82 3.44 2.25; C13 2.61 1.35 2.54; H14 3.68 1.51 2.38; C15 2.04 0.25 3.19; H16 2.55 -0.67 3.45; Si(s) -1.53 -2.13 -0.43; Sc(s) 1.17 -2.09 0.03; Sc(s) -1.72 0.58 0.05; Sc(s) 0.75 3.19 0.11; Sc(s) 3.56 0.61 0.11"}}, "run_times": ["a search for a fragment's poses with the learned potential PET-MAD (80 atoms): 776 s on 16 vCPUs (Intel Xeon).", "a search for a step's saddles with the learned potential PET-MAD (80 atoms): 1,230 s on 16 vCPUs (AMD EPYC).", "rev-vdW-DF2 search for a saddle and its ends in our DFT code, with the learned potential PET-MAD choosing the steps, 2 runs (80 atoms): 488 to 744 s each on 16 vCPUs (AMD EPYC, Intel Xeon).", "rev-vdW-DF2 relaxation of a slab in our DFT code (64 atoms): 66 s on 16 vCPUs (Intel Xeon).", "rev-vdW-DF2 single point on a slab in our DFT code, with a search for lower electronic states, 3 runs (64 to 80 atoms): 44 to 738 s each on 16 vCPUs (Intel Xeon).", "r²SCAN+rVV10 single point on a slab in our DFT code, with a search for lower electronic states, 2 runs (64 to 80 atoms): 167 to 309 s each on 16 vCPUs (AMD EPYC, Intel Xeon).", "optB88-vdW single point on a slab in our DFT code, with a search for lower electronic states, 2 runs (64 to 80 atoms): 57 to 89 s each on 16 vCPUs (Intel Xeon).", "RPBE single point on a slab in our DFT code, with a search for lower electronic states, 2 runs (64 to 80 atoms): 38 to 64 s each on 16 vCPUs (AMD EPYC).", "searches for saddles and their ends with a learned potential, and not DFT (80 atoms): 35 s on one shared H100.", "rev-vdW-DF2 force constants of an adsorbate by finite differences in our DFT code, 3 runs (80 atoms): 316 to 1,093 s each on 16 vCPUs (AMD EPYC, Intel Xeon)."]}